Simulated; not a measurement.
{"formula": "BiCrSe3", "space_group": "P2_1/m", "property": "magnetic ordering temperature, exchange couplings and magnons", "method": {"name": "r²SCAN+rVV10 fit to collinear orders' energies, with a classical Monte Carlo", "program": "The DFT code and UppASD 6.0.2", "known_error": "On insulators in our tests, it came within a quarter of the measured ordering temperature for 8 of 17, and was mostly too high."}, "notes": ["The couplings are from the energies of collinear orders, with the relaxed crystal held. 14 runs were made, in cells of up to 20 atoms. The k-meshes have 36 to 72 points.", "The Curie–Weiss temperature is much rougher than an ordering temperature, and can have the wrong sign where couplings compete.", "A coupling's neighbours are the number of such pairs that an atom of its first site has, on average.", "With the same couplings, quantum spins S would have mean-field and Curie–Weiss temperatures (S + 1)/S times as large as these classical ones.", "For Cr, Mn, Fe and Ni, r²SCAN's couplings are about 1.2 to 2.2 times too strong (judging by Alaei et al., arXiv:2504.15764). Classical spins order too low, which partly hides that in the temperature.", "The values leave out spin–orbit coupling.", "The remaining notes are on the crystal's structure and ground state.", "Without spin–orbit coupling, the gap in r²SCAN+rVV10 of a compound of Pb, Bi or Po can be far wider than the real one, as it is in PbTe and Bi₂Te₃.", "With spin–orbit coupling a gap in r²SCAN+rVV10 is usually too narrow, so it needn't be nearer the real one than the gap without.", "r²SCAN+rVV10 can choose the wrong magnetic order, or give one to a crystal that really has none."], "caution": "Some of these results are doubtful; see the notes after them.", "values": {"curie_temperature_K": 157, "mean_field_temperature_K": 344, "curie_weiss_temperature_K": 344, "model_keeps_the_order": true, "magnon_bandwidth_meV": 89, "mean_spins_with_what_they_induce_μB": {"Cr": 3.0}, "chief_couplings": [{"pair": "Cr–Cr", "distance_Å": 3.84, "neighbours": 2, "J_meV": 17.5}, {"pair": "Cr–Cr", "distance_Å": 3.89, "neighbours": 2, "J_meV": 18.4}, {"pair": "Cr–Cr", "distance_Å": 6.87, "neighbours": 2, "J_meV": 3.2}, {"pair": "Cr–Cr", "distance_Å": 6.97, "neighbours": 2, "J_meV": 5.3}]}, "structure": {"cell": {"a": 6.866, "b": 3.844, "c": 9.473, "beta": 90.4}, "sites": [["Bi", "2e", 0.0803, 0.25, 0.2009], ["Cr", "2e", 0.4256, 0.25, 0.8296], ["Se", "2e", 0.125, 0.25, 0.6557], ["Se", "2e", 0.4416, 0.25, 0.3244], ["Se", "2e", 0.704, 0.25, 0.0123]], "relaxed_in": "r²SCAN+rVV10", "starting_structure": "a calculated one from the Alexandria database"}, "ground_state": {"method": "r²SCAN+rVV10", "program": "dft", "energy_above_hull_meV_per_atom": 60, "magnetic_order": "ferromagnetic"}, "notes_on_the_results": {"notes": ["They are fitted to E = −Σ J e·e over pairs of unit vectors, so a positive J favours parallel spins. There are 5 couplings, out to 7.0 Å, which take in those of longer bonds. Of the couplings, 1 is too small to tell from none, and taken as none. The fit has no separate term for one bond within that reach, at 6.68 Å, so its coupling is either missing or taken in by others. The model lacks a coupling between spins two steps apart along a row of neighbours, at 7.7 Å, which no order in a merely doubled cell can show. The fit misses the energies by 2.7 meV per spin, where those energies span 65 meV per spin. So large a misfit could hide weak couplings that matter, so the results are rough.", "All of one atom's couplings add up to: Cr +88.8 meV.", "In the model this order is stable against every small turn, so no spiral, canting or other order lies lower. But the coupling that the model lacks, two steps along a row, can turn such an order into a spiral, and usually lowers the ordering temperature. So a spiral isn't ruled out for the crystal.", "In one direction its order has next to no stiffness, since its layers or chains are hardly coupled or since couplings cancel, and a lone layer or chain of such spins never quite orders. So the Monte Carlo's figure is only an estimate: the temperature at which the order spreads across the finite sample that was simulated, or across one of its layers. Whether and where the real crystal orders would depend on its anisotropy and on quantum fluctuations, which are left out.", "The magnons are from linear spin-wave theory without anisotropy, and some spins twist almost freely, at least in one direction, so no stiffness is given for the long waves.", "The remaining notes are on the crystal's structure and ground state.", "The crystal lies 60 meV per atom above another structure of this formula, one built by analogy with a form of CrSbSe₃, in space group Pnma."]}, "run_times": {"this_property": ["r²SCAN+rVV10 single point, 2 runs (10 atoms, 72 k-points, spin-polarised): 19 to 25 s each on 4 vCPUs (AMD EPYC).", "r²SCAN+rVV10 single point, 12 runs (20 atoms, spin-polarised): from 10 s (36 k-points) to 19 s (48 k-points) on 16 vCPUs (AMD EPYC), summing to 2.7 min.", "UppASD, classical Heisenberg Monte Carlo temperature scan with the model's ground state and spin waves (2 spins and 8 couplings per cell, supercells of some thousands of spins): 20 s on 16 vCPUs (Intel Xeon).", "Together these used 52 vCPU-minutes."]}}